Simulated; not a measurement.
{"material": "Pt₃Ga on O-terminated diamond(001)", "family": "contacts to diamond", "design": {"semiconductor": "diamond", "face": "(001)", "contact": "Pt3Ga", "termination": "O"}, "name": "Pt₃Ga on O-terminated diamond(001)", "semiconductor": "diamond", "semiconductor_face": "(001)", "contact": "Pt3Ga", "contact_structure": "relaxed from COD 1523390", "contact_space_group": "P4/mbm", "spin": "none, so any magnetic order is left out", "terminating_element": "O", "segregated_element": null, "method": "Periodic cells of alternating semiconductor and contact, each with two interfaces and its own orientation of the contact, which takes the strain. The learned potential PET-MAD chose each cell's endings and arrangement. Our DFT code then relaxed all but the semiconductor's middle in r²SCAN (PAW, 480 eV). A barrier joins r²SCAN's Fermi level to the bulk's HSE06 band edges through the electrostatic potential in that middle, with spin–orbit coupling in the valence edge. It and the interface energy are means of the cell's two interfaces. The interface energy is against the bulk semiconductor and the strained contact, whose strain energy is the learned potential's, at the chemical potentials given, which are in the middle of any range that is left free, and against the pure element for any added atoms. That with no reservoir has each cell at the potentials that favour it least, of those that the two crystals allow. A relaxation has settled once its forces are under 0.12 eV/Å and the next step promises under 0.03 eV, or once they are under 0.35 eV/Å and two steps have gained under 0.03 eV.", "check_against_measurements": {"summary": "This method failed its comparison with measurements on such contacts. Against published hole barriers of 38 contacts on bare or terminated diamond, it was 0.62 eV off (root mean square), and 0.31 eV too high on average. The difference between two contacts or terminations was 0.66 eV off, which ties with the 0.67 eV of predicting none. Compounds and interface energies are unchecked. That comparison came before terminated faces were made to keep their order, and a rerun of most of those cases was no better. The calculated gap is 5.30 eV, against a measured 5.47 (as quoted by Baumann and Nemanich, Journal of Applied Physics 83, 2072, 1998). So these values are this method's, and aren't known to be a real contact's.", "properties": {}}, "notes": ["with one cell, the barrier is that of the arrangement found, and another search could give a different one", "the interface energy includes the added atoms' binding, against their own gas or crystal, so it can be negative", "every interface is clean and at 0 K; the search lets the outer 3 to 4 Å of each crystal mix, which for a reactive metal can take up most or all of the contact, as that may be only 11 Å thick", "the search is short and can miss the lowest arrangement, and the barriers have no image lowering or band bending", "the k-mesh is shifted to leave out the zone's centre, so states at a band's very edge aren't sampled; a negative barrier means that the Fermi level lies in the band, and its size is rough", "VASP supplied the band edges' small steps from the k-mesh to the true extrema, and the spin–orbit shift", "each face has one terminating atom for each of its outer atoms, and the search favoured arrangements that keep that layer on it under the contact"], "electron_barrier_eV": 3.78, "hole_barrier_eV": 1.52, "hse06_band_gap_eV": 5.3, "interface_energy_J_per_m2": -0.62, "interface_energy_with_no_reservoir_J_per_m2": 0.02, "values_are": "means over the cells", "cells_without_a_result": 0, "barrier_standard_error_eV": 0.65, "barrier_standard_error_is": "from the difference between a cell's two interfaces", "chemical_potentials_against_the_elements_eV": {"C": 0.0, "Pt": -0.32, "Ga": -0.96}, "cells": [{"contact_face": "(001)", "contact_strains_percent": [2.4, 2.4], "area_angstrom2": 31.7, "formula": "C105Ga10O10Pt22", "electron_barrier_eV": 3.78, "hole_barrier_eV": 1.52, "interface_energy_J_per_m2": -0.62, "rough_electron_barriers_at_the_semiconductors_upper_and_lower_faces_from_the_field_in_its_middle_eV": [4.43, 3.14], "k_mesh": [6, 6, 1], "largest_force_eV_per_angstrom": 0.222, "relaxation_settled": true, "thickest_mixed_layer_angstrom": 0.0, "contact_atoms": 32, "contact_atoms_over_3.6_angstrom_from_the_semiconductors": 28, "structure_from_the_learned_potential": {"lattice_angstrom": [[2.518, 5.035, 0.0], [-5.035, 2.518, 0.0], [1.048, 1.413, 38.029]], "species": ["Pt", "Pt", "Pt", "Pt", "Ga", "Ga", "O", "O", "O", "O", "O", "C", "C", "C", "C", "C", "C", "C", "C", "C", "C", "C", "C", "C", "C", "C", "C", "C", "C", "C", "C", "C", "C", "C", "C", "C", "C", "C", "C", "C", "C", "C", "C", "C", "C", "C", "C", "C", "C", "C", "C", "C", "C", "C", "C", "C", "C", "C", "C", "C", "C", "C", "C", "C", "C", "C", "C", "C", "C", "C", "C", "C", "C", "C", "C", "C", "C", "C", "C", "C", "C", "C", "C", "C", "C", "C", "C", "C", "C", "C", "C", "C", "C", "C", "C", "C", "C", "C", "C", "C", "C", "C", "C", "C", "C", "C", "C", "C", "C", "C", "C", "C", "C", "C", "C", "C", "O", "O", "O", "O", "O", "Ga", "Ga", "Pt", "Pt", "Pt", "Pt", "Ga", "Ga", "Pt", "Pt", "Pt", "Pt", "Pt", "Pt", "Pt", "Pt", "Ga", "Ga", "Pt", "Pt", "Pt", "Pt", "Ga", "Ga", "Pt", "Pt"], "cartesian_positions_angstrom": [[-2.144, 5.255, -13.537], [-3.407, 2.747, -13.357], [-0.892, 1.499, -13.168], [0.371, 4.002, -13.326], [2.318, 4.533, -11.866], [-1.576, 3.479, -11.82], [-1.985, 3.782, -10.0], [0.211, 3.778, -9.682], [-2.473, 6.292, -9.68], [-2.54, 1.265, -9.657], [-0.052, 1.254, -9.624], [-1.128, 3.773, -8.979], [-1.239, 6.297, -8.856], [1.305, 3.773, -8.848], [-1.338, 1.256, -8.825], [-4.021, 3.778, -8.777], [-1.23, 5.022, -8.025], [-1.252, 2.528, -8.018], [-3.781, 2.531, -8.017], [-3.752, 5.02, -8.009], [1.267, 5.032, -7.974], [-2.501, 5.005, -7.127], [-2.519, 2.544, -7.13], [0.004, 5.031, -7.102], [-0.011, 2.52, -7.101], [2.51, 5.035, -7.09], [-2.515, 6.281, -6.228], [-2.52, 1.27, -6.228], [-2.512, 3.772, -6.22], [0.0, 3.777, -6.214], [0.002, 1.258, -6.214], [-1.261, 6.292, -5.338], [1.26, 3.77, -5.333], [-3.776, 3.776, -5.334], [-1.261, 1.264, -5.338], [-1.258, 3.773, -5.33], [-3.774, 5.031, -4.444], [-3.778, 2.516, -4.446], [1.261, 5.037, -4.45], [-1.259, 5.034, -4.446], [-1.259, 2.516, -4.444], [0.0, 5.036, -3.561], [-2.518, 2.518, -3.561], [-2.518, 5.036, -3.561], [0.0, 0.0, -3.561], [0.0, 2.518, -3.561], [0.0, 6.294, -2.67], [-2.518, 3.777, -2.67], [-2.518, 6.294, -2.67], [0.0, 1.259, -2.67], [0.0, 3.777, -2.67], [1.259, 3.777, -1.78], [-1.259, 1.259, -1.78], [-1.259, 3.777, -1.78], [-1.259, 6.294, -1.78], [-3.777, 3.777, -1.78], [1.259, 5.036, -0.89], [-1.259, 2.518, -0.89], [-1.259, 5.036, -0.89], [-3.777, 2.518, -0.89], [1.259, 2.518, -0.89], [-2.518, 5.036, 0.0], [0.0, 0.0, 0.0], [0.0, 2.518, 0.0], [0.0, 5.036, 0.0], [-2.518, 2.518, 0.0], [-2.518, 6.294, 0.89], [0.0, 1.259, 0.89], [0.0, 3.777, 0.89], [-2.518, 1.259, 0.89], [-2.518, 3.777, 0.89], [-1.259, 3.777, 1.78], [-1.259, 6.294, 1.78], [-3.777, 3.777, 1.78], [1.259, 3.777, 1.78], [-1.259, 1.259, 1.78], [-1.259, 5.036, 2.67], [-3.777, 2.518, 2.67], [1.259, 2.518, 2.67], [1.259, 5.036, 2.67], [-1.259, 2.518, 2.67], [0.0, 2.518, 3.561], [0.0, 5.036, 3.561], [-2.518, 2.518, 3.561], [-2.518, 5.036, 3.561], [0.0, 0.0, 3.561], [-2.523, 3.774, 4.452], [-2.517, 6.296, 4.45], [-0.004, 1.256, 4.452], [-2.514, 1.259, 4.448], [-0.006, 3.778, 4.444], [-3.788, 3.769, 5.346], [-1.266, 3.771, 5.336], [1.26, 3.777, 5.331], [-1.259, 1.254, 5.349], [-1.25, 6.293, 5.345], [1.248, 2.522, 6.205], [-1.252, 5.025, 6.208], [1.277, 5.026, 6.239], [-1.282, 2.518, 6.236], [-3.781, 2.514, 6.265], [0.044, 5.015, 7.093], [-2.523, 5.033, 7.063], [-0.041, 2.537, 7.091], [-2.543, 2.532, 7.175], [-5.022, 2.504, 7.184], [0.005, 3.776, 8.004], [-0.008, 6.24, 8.024], [0.003, 1.325, 8.022], [-2.532, 3.856, 8.015], [-2.514, 6.208, 8.044], [-1.259, 1.26, 8.818], [-1.26, 4.149, 8.832], [-1.244, 5.823, 8.863], [1.251, 3.395, 8.889], [-3.799, 4.188, 8.917], [-1.257, 1.232, 10.025], [-1.285, 3.656, 10.076], [1.279, 3.905, 10.177], [-3.794, 3.74, 10.172], [-1.172, 6.128, 10.2], [-4.772, 2.418, 11.026], [-0.302, 4.655, 11.266], [1.364, 5.43, 13.05], [-1.106, 6.724, 13.216], [0.167, 2.86, 13.152], [-2.304, 4.168, 13.189], [-4.252, 3.554, 14.87], [-0.453, 4.721, 14.868], [-1.693, 2.207, 15.101], [-3.018, 6.015, 15.102], [0.327, 2.398, 17.012], [0.958, 5.228, 16.954], [-1.862, 4.291, 16.954], [-3.771, 2.095, 16.89], [-2.913, 6.065, 18.827], [-1.797, 2.246, 18.823], [-4.206, 3.454, 19.014], [-0.493, 4.87, 19.014], [-1.097, 6.679, 20.952], [-2.351, 4.159, 20.807], [1.422, 5.418, 20.786], [0.16, 2.901, 20.639], [-4.262, 3.58, 22.683], [-0.446, 4.746, 22.704], [-1.55, 2.316, 22.727], [-3.162, 6.002, 22.724]]}, "structure_relaxed_in_r2scan": {"lattice_angstrom": [[2.518, 5.035, 0.0], [-5.035, 2.518, 0.0], [1.004, 1.293, 37.819]], "species": ["Pt", "Pt", "Pt", "Pt", "Ga", "Ga", "O", "O", "O", "O", "O", "C", "C", "C", "C", "C", "C", "C", "C", "C", "C", "C", "C", "C", "C", "C", "C", "C", "C", "C", "C", "C", "C", "C", "C", "C", "C", "C", "C", "C", "C", "C", "C", "C", "C", "C", "C", "C", "C", "C", "C", "C", "C", "C", "C", "C", "C", "C", "C", "C", "C", "C", "C", "C", "C", "C", "C", "C", "C", "C", "C", "C", "C", "C", "C", "C", "C", "C", "C", "C", "C", "C", "C", "C", "C", "C", "C", "C", "C", "C", "C", "C", "C", "C", "C", "C", "C", "C", "C", "C", "C", "C", "C", "C", "C", "C", "C", "C", "C", "C", "C", "C", "C", "C", "C", "C", "O", "O", "O", "O", "O", "Ga", "Ga", "Pt", "Pt", "Pt", "Pt", "Ga", "Ga", "Pt", "Pt", "Pt", "Pt", "Pt", "Pt", "Pt", "Pt", "Ga", "Ga", "Pt", "Pt", "Pt", "Pt", "Ga", "Ga", "Pt", "Pt"], "cartesian_positions_angstrom": [[-2.105, 5.399, -13.52], [-3.392, 2.854, -13.38], [-0.828, 1.562, -13.232], [0.449, 4.134, -13.369], [2.355, 4.653, -11.844], [-1.505, 3.554, -11.905], [-1.932, 3.778, -10.065], [0.235, 3.778, -9.685], [-2.465, 6.281, -9.663], [-2.537, 1.28, -9.662], [-0.106, 1.259, -9.655], [-1.098, 3.776, -9.02], [-1.229, 6.301, -8.86], [1.325, 3.771, -8.846], [-1.322, 1.255, -8.843], [-4.009, 3.779, -8.837], [-1.231, 5.025, -8.044], [-1.25, 2.53, -8.038], [-3.797, 2.54, -8.024], [-3.771, 5.014, -8.02], [1.268, 5.029, -7.977], [-2.509, 5.008, -7.143], [-2.52, 2.548, -7.143], [0.001, 5.023, -7.114], [-0.007, 2.525, -7.113], [2.513, 5.036, -7.094], [-2.516, 6.283, -6.234], [-2.516, 1.265, -6.242], [-2.515, 3.779, -6.237], [-0.006, 3.774, -6.22], [0.001, 1.264, -6.221], [-1.259, 6.294, -5.348], [1.259, 3.77, -5.342], [-3.776, 3.778, -5.339], [-1.26, 1.264, -5.341], [-1.264, 3.777, -5.338], [-3.776, 5.035, -4.449], [-3.776, 2.516, -4.452], [1.259, 5.035, -4.453], [-1.258, 5.037, -4.45], [-1.26, 2.52, -4.449], [0.0, 5.036, -3.561], [-2.518, 2.518, -3.561], [-2.518, 5.036, -3.561], [0.0, 0.0, -3.561], [0.0, 2.518, -3.561], [0.0, 6.294, -2.67], [-2.518, 3.777, -2.67], [-2.518, 6.294, -2.67], [0.0, 1.259, -2.67], [0.0, 3.777, -2.67], [1.259, 3.777, -1.78], [-1.259, 1.259, -1.78], [-1.259, 3.777, -1.78], [-1.259, 6.294, -1.78], [-3.777, 3.777, -1.78], [1.259, 5.036, -0.89], [-1.259, 2.518, -0.89], [-1.259, 5.036, -0.89], [-3.777, 2.518, -0.89], [1.259, 2.518, -0.89], [-2.518, 5.036, 0.0], [0.0, 0.0, 0.0], [0.0, 2.518, 0.0], [0.0, 5.036, 0.0], [-2.518, 2.518, 0.0], [-2.518, 6.294, 0.89], [0.0, 1.259, 0.89], [0.0, 3.777, 0.89], [-2.518, 1.259, 0.89], [-2.518, 3.777, 0.89], [-1.259, 3.777, 1.78], [-1.259, 6.294, 1.78], [-3.777, 3.777, 1.78], [1.259, 3.777, 1.78], [-1.259, 1.259, 1.78], [-1.259, 5.036, 2.67], [-3.777, 2.518, 2.67], [1.259, 2.518, 2.67], [1.259, 5.036, 2.67], [-1.259, 2.518, 2.67], [0.0, 2.518, 3.561], [0.0, 5.036, 3.561], [-2.518, 2.518, 3.561], [-2.518, 5.036, 3.561], [0.0, 0.0, 3.561], [-2.522, 3.774, 4.449], [-2.514, 6.295, 4.448], [-0.001, 1.259, 4.452], [-2.517, 1.259, 4.452], [-0.001, 3.777, 4.446], [-3.784, 3.775, 5.344], [-1.265, 3.772, 5.332], [1.264, 3.779, 5.329], [-1.258, 1.256, 5.344], [-1.253, 6.296, 5.346], [1.248, 2.526, 6.205], [-1.247, 5.027, 6.208], [1.281, 5.029, 6.233], [-1.283, 2.519, 6.235], [-3.778, 2.517, 6.262], [0.051, 5.014, 7.09], [-2.523, 5.032, 7.06], [-0.04, 2.537, 7.09], [-2.544, 2.531, 7.174], [-5.018, 2.503, 7.177], [0.01, 3.774, 8.005], [-0.011, 6.241, 8.02], [-0.001, 1.32, 8.02], [-2.532, 3.852, 8.02], [-2.516, 6.207, 8.046], [-1.267, 1.253, 8.813], [-1.255, 4.138, 8.833], [-1.246, 5.822, 8.86], [1.253, 3.39, 8.891], [-3.801, 4.193, 8.898], [-1.261, 1.168, 10.02], [-1.265, 3.635, 10.079], [1.292, 3.858, 10.197], [-3.775, 3.746, 10.161], [-1.173, 6.132, 10.191], [-4.787, 2.431, 10.979], [-0.301, 4.666, 11.259], [1.383, 5.426, 13.034], [-1.098, 6.687, 13.156], [0.159, 2.831, 13.084], [-2.348, 4.135, 13.112], [-4.224, 3.555, 14.81], [-0.488, 4.673, 14.771], [-1.703, 2.241, 14.974], [-3.017, 6.026, 14.96], [0.313, 2.419, 16.898], [0.933, 5.236, 16.811], [-1.898, 4.296, 16.847], [-3.775, 2.098, 16.78], [-2.932, 6.068, 18.711], [-1.789, 2.231, 18.712], [-4.222, 3.457, 18.923], [-0.495, 4.851, 18.904], [-1.082, 6.631, 20.806], [-2.385, 4.147, 20.666], [1.448, 5.422, 20.659], [0.149, 2.932, 20.521], [-4.271, 3.571, 22.438], [-0.45, 4.752, 22.584], [-1.591, 2.329, 22.556], [-3.128, 6.011, 22.558]]}}], "notes_on_the_results": {"notes": ["the search could add or remove atoms at the chemical potentials given, as if from a reservoir, and the interface energy includes what that gained; had the two crystals been their only source, with pure elements left over, the same cells would give 0.02 J/m², or less if those elements reacted in turn"]}, "run_times": ["structure search with the learned potential PET-MAD (147 atoms): 1,149 s on 16 vCPUs (AMD EPYC).", "r²SCAN relaxation in our DFT code (147 atoms): 117 s on 16 vCPUs (AMD EPYC).", "r²SCAN single point in our DFT code (147 atoms): 400 s on 16 vCPUs (AMD EPYC)."]}